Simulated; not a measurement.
{"formula": "MnO2", "space_group": "P4_2/mnm", "property": "lattice thermal conductivity", "of": {"temperature_K": 600}, "method": {"name": "the phonons' Boltzmann equation with three-phonon, four-phonon and isotope scattering but none by spins, and wave-like tunnelling between branches, on forces from r²SCAN+U", "program": "The DFT code, phono3py 4.13 and FourPhonon 1.3, with our own scripts for the force constants", "known_error": "In our test of r²SCAN near 300 K on 44 crystals that are bonded in three dimensions, it lay typically 13% above single crystals' measured values and 50% above polycrystals', and one in ten was off by a factor of 2. None of those was a metal or a magnet, or held hydrogen."}, "notes": ["The conductivity is a mean over directions, for the perfect lattice as it is at 0 K, whether or not that survives to this temperature.", "The force constants were fitted to the forces in 108 randomly displaced supercells, with Born charges found by perturbation theory with PBEsol+U, on the crystal as relaxed in that, with a U of 3.9 eV on Mn.", "The forces are those of the antiferromagnetic state that was calculated, at 0 K. Heat that the spins carry is left out, and so is their scattering of phonons. That scattering would lower the lattice's part, above all where the spins are disordered. In our test at 300 K, MnF₂, MnO and MnTe, and NiO and Fe₂O₃ with a U, came out at 0.7 to 1.4 times their measured conductivities, but Cr₂O₃ at 3.4 times.", "The strongest bonds set the cubic forces' share, which says little of a loosely held atom.", "The carriers' medians are weighted by the heat that each mode carries, and that of the free path needn't be the product of the other two. These medians follow whichever modes still carry the heat, so more scattering can raise them.", "Branches are counted from the lowest at each wavevector.", "The phonons' mesh has 2,057 wavevectors, and a listed mode's share of the heat is that of all its equivalent wavevectors together. The modes nearest Γ also stand for the longer waves that the mesh misses, so their shares, and those of the lowest frequencies, depend on the mesh.", "Tunnelling between branches is in the conductivity, and is left out of the shares of the heat and of the medians.", "The grains' walls are taken to scatter every phonon. The values by axis within one grain have the bulk crystal's tunnelling.", "The heat capacity and the diffusivity too are the vibrations' alone.", "Wavevectors q are in the reciprocal axes of the conventional cell.", "The remaining notes are on the crystal's structure and ground state.", "In our tests on oxides, the gap in r²SCAN with a U missed measured ones by 0.5 eV on average, and was about as often too wide as too narrow.", "r²SCAN+U can choose the wrong magnetic order, or give one to a crystal that really has none."], "values": {"conductivity_W_per_m_K": 26, "conductivity_by_axis_W_per_m_K": {"a": 20, "b": 20, "c": 38}, "isotopically_pure_conductivity_W_per_m_K": 26, "conductivity_in_100_nm_grains_W_per_m_K": 18, "conductivity_by_axis_within_one_100_nm_grain_W_per_m_K": {"a": 14, "b": 14, "c": 27}, "frequency_below_which_heat_is_carried_in_100_nm_grains_cm-1": {"50%": 192, "90%": 371}, "percent_of_heat_by_the_lowest_three_branches_in_100_nm_grains": 58, "lattice_thermal_diffusivity_mm2_per_s": 6.4, "isochoric_heat_capacity_MJ_per_m3_K": 4.03, "heat_carriers": {"median_free_path_nm": 25, "median_speed_km_per_s": 4.8, "median_lifetime_ps": 4.8, "percent_of_heat_capacity_that_carries_half_the_heat": 2.6}, "frequency_below_which_heat_is_carried_cm-1": {"50%": 160, "90%": 342}, "percent_of_heat_by_frequency_cm-1": {"0 to 50": 9, "50 to 100": 21, "100 to 150": 17, "150 to 200": 17, "200 to 250": 12, "250 to 300": 9, "300 to 350": 6, "350 to 400": 4, "400 to 450": 2, "over 450": 4}, "percent_of_heat_by_branch": {"1": 32, "2": 18, "3": 18, "4": 12, "5": 5, "6": 2, "7 to 18": 13}, "modes_that_carry_the_most_heat": [{"branch": 3, "at": "q = (0, 0, 1/17)", "equivalent_wavevectors": 2, "frequency_cm-1": 69, "speed_km_per_s": 10.0, "lifetime_ps": 69, "percent_of_heat": 3.6}, {"branch": 3, "at": "q = (1/11, 0, 1/17)", "equivalent_wavevectors": 8, "frequency_cm-1": 90, "speed_km_per_s": 9.4, "lifetime_ps": 17, "percent_of_heat": 2.7}, {"branch": 1, "at": "q = (1/11, 0, 1/17)", "equivalent_wavevectors": 8, "frequency_cm-1": 46, "speed_km_per_s": 4.8, "lifetime_ps": 49, "percent_of_heat": 2.0}, {"branch": 1, "at": "q = (1/11, 0, 0)", "equivalent_wavevectors": 4, "frequency_cm-1": 38, "speed_km_per_s": 5.5, "lifetime_ps": 59, "percent_of_heat": 1.9}, {"branch": 3, "at": "q = (1/11, 0, 0)", "equivalent_wavevectors": 4, "frequency_cm-1": 53, "speed_km_per_s": 7.5, "lifetime_ps": 25, "percent_of_heat": 1.5}, {"branch": 1, "at": "q = (1/11, 1/11, 1/17)", "equivalent_wavevectors": 8, "frequency_cm-1": 46, "speed_km_per_s": 5.0, "lifetime_ps": 29, "percent_of_heat": 1.2}, {"branch": 2, "at": "q = (0, 0, 1/17)", "equivalent_wavevectors": 2, "frequency_cm-1": 38, "speed_km_per_s": 5.5, "lifetime_ps": 71, "percent_of_heat": 1.1}, {"branch": 1, "at": "q = (0, 0, 1/17)", "equivalent_wavevectors": 2, "frequency_cm-1": 38, "speed_km_per_s": 5.5, "lifetime_ps": 71, "percent_of_heat": 1.1}], "heat_capacity_weighted_anharmonic_linewidth_percent_of_frequency": 1.5, "cubic_forces_at_classical_thermal_displacements_percent_of_harmonic": 17, "four_phonon_percent_of_heat_carrying_phonons_scattering": 8, "tunnelling_percent_of_conductivity": 1}, "structure": {"cell": {"a": 4.387, "c": 2.88}, "sites": [["Mn", "2a", 0, 0, 0], ["O", "4f", 0.3052, 0.3052, 0]], "relaxed_in": "r²SCAN+U (U = 1.7 eV on Mn)", "starting_structure": "a measured one from the Crystallography Open Database"}, "ground_state": {"method": "r²SCAN+U", "program": "dft", "energy_above_hull_meV_per_atom": 0, "magnetic_order": "antiferromagnetic"}, "notes_on_the_results": {"notes": ["The conductivity would be 9% higher without four-phonon scattering, and 3% lower in the relaxation-time approximation.", "Our own correction for the longest sound waves, which phono3py's mesh samples poorly, gives 8% of the conductivity.", "By the fitted force constants, the lowest optical mode at Γ is 123 cm⁻¹, moving the atoms mostly perpendicular to c, with 100% of its kinetic energy on O; and the lowest mode of the waves that double the cell, at M, is 158 cm⁻¹, moving the atoms mostly perpendicular to c, with 74% of its kinetic energy on Mn and 26% on O.", "A separate calculation of its harmonic spectrum, by frozen waves, found no imaginary mode at its own wavevectors."]}, "run_times": {"this_property": ["Drawing of randomly displaced supercells: 1 s on 4 vCPUs (AMD EPYC).", "r²SCAN+U single point, 72 runs (spin-polarised): from 9 s (24 atoms, 32 k-points) to 50 s (30 atoms, 4×4×4 k-mesh) on 16 vCPUs (AMD EPYC), summing to 19 min.", "r²SCAN+U single point, 40 runs (spin-polarised): from 22 s (24 atoms, 24 k-points) to 37 s (18 atoms, 48 k-points) on 4 vCPUs (AMD EPYC), summing to 20 min.", "PBEsol+U single point, 14 runs (6 atoms, spin-polarised): from 4 s (90 k-points, light settings) to 12 s (720 k-points) on 4 vCPUs (AMD EPYC), summing to 93 s.", "PBEsol+U search for the lowest filling of the orbitals, 2 runs (6 atoms, 54 k-points, spin-polarised, light settings): 2 to 3 s each on 4 vCPUs (AMD EPYC).", "PBEsol+U relaxation (6 atoms, 320 k-points, spin-polarised, 5 steps): 12 s on 4 vCPUs (AMD EPYC).", "PBEsol+U single point with band energies, 3 runs (6 atoms, 648 k-points, spin-polarised): from 7 s (bands at 4 k-points) to 16 s (bands at 347 k-points) on 4 vCPUs (AMD EPYC), summing to 33 s.", "PBEsol+U DFPT permittivity and Born charges with their ground state (6 atoms, 648 k-points, 2,592-point k-mesh for the field's response in a reduced basis, 6,144-point k-mesh for the sum of the electric susceptibility, spin-polarised): 2.6 min on 16 vCPUs (AMD EPYC).", "phono3py and FourPhonon, phonon Boltzmann transport with three-phonon scattering and randomly sampled four-phonon processes, after a fit of force constants to given forces (6 atoms, 2,057 three-phonon q-points): 3.3 min on 16 vCPUs (AMD EPYC).", "Together these used 8.1 vCPU-hours."]}}